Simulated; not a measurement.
{"formula": "KYW2O8", "space_group": "C2/c", "property": "orbital make-up of the electronic states", "method": {"name": "r²SCAN, with Löwdin's projections of the states", "program": "our DFT code", "known_error": "In our tests on 61 crystals, our DFT code and VASP agreed within 0.05 eV on a centre and 1 point on a share nine times in ten, but another choice of orbitals often changes a share by 10 to 60% of itself, and typically moves a centre by 0.1 eV, or by 0.3 for an early metal's d and 0.7 for a metal's p."}, "notes": ["Our DFT code projects the states on free atoms' orbitals, made orthogonal by Löwdin's method, and our own script averages over energy, so counts and shares are approximate.", "A shell's centre is the mean energy of the middle 80% of its filled states, over all its element's atoms, and its marks are the means around their 10% and 90% points. Its count includes its share of the bonds, so a formally empty shell has one too.", "What a shell has below the lowest energy that is counted, as in the 2s bands of N, O and F, is left out, so its count can be short.", "Energies are from the valence-band top, and states are counted down to −12 eV, or −17 for K 3p. A shell may have gaps between its marks, so its centre is a mean and needn't be a level. Weight in a distant band can pull a mark far out, and the centre too.", "The shares of the highest filled and the lowest empty state are means over any states that are degenerate with them. Those within 0.3 eV can differ, since a flatter band nearby can outweigh that state.", "The rest of the states lies in shells that aren't named, such as most elements' outer s, or in no orbital, as between the atoms. Most metals' empty p shells aren't projected on, so their neighbours' counts and shares take in part of that weight.", "The d shell of Y is wide enough to take in part of the neighbours' states, so its weight in the filled states can be too high.", "These states are calculated without spin–orbit coupling, which would split W 5d.", "The remaining notes are on the crystal's structure and ground state.", "In a wide-gap oxide of Ti, V, Nb, Ta, Mo or W, the gap in r²SCAN is typically 0 to 15% below the measured edge of absorption, by our tests."], "caution": "The crystal's structure or ground state is in some doubt; see the notes after the results.", "values": {"filled_shells": {"K 3p": {"electrons_per_atom": 6.0, "centre_eV": -10.93, "lower_mark_eV": -11.0, "upper_mark_eV": -10.9}, "Y 4d": {"electrons_per_atom": 1.1, "centre_eV": -2.6, "lower_mark_eV": -4.7, "upper_mark_eV": -0.7}, "W 5d": {"electrons_per_atom": 3.1, "centre_eV": -3.76, "lower_mark_eV": -4.9, "upper_mark_eV": -2.0}, "O 2p": {"electrons_per_atom": 4.8, "centre_eV": -2.01, "lower_mark_eV": -4.5, "upper_mark_eV": -0.3}}, "shares_within_0.3_eV_of_the_valence_band_top_percent": {"O 2p": 97, "W 5d": 1, "Y 4d": 1, "the rest": 2}, "shares_within_0.3_eV_of_the_conduction_band_bottom_percent": {"W 5d": 63, "O 2p": 27, "Y 4d": 6, "the rest": 4}, "shares_of_the_highest_filled_state_percent": {"O 2p": 97, "Y 4d": 1, "the rest": 2}, "shares_of_the_lowest_empty_state_percent": {"W 5d": 63, "O 2p": 27, "Y 4d": 7, "the rest": 3}}, "structure": {"cell": {"a": 10.662, "b": 10.365, "c": 7.551, "beta": 130.82}, "sites": [["K", "4e", 0, 0.2009, 0.25], ["Y", "4e", 0, 0.7722, 0.25], ["W", "8f", 0.1966, 0.5007, 0.736], ["O", "8f", 0.0236, 0.3919, 0.9707], ["O", "8f", 0.126, 0.0812, 0.6881], ["O", "8f", 0.1912, 0.4245, 0.4435], ["O", "8f", 0.2253, 0.1573, 0.126]], "relaxed_in": "r²SCAN", "starting_structure": "a calculated one from the Materials Project"}, "ground_state": {"method": "r²SCAN", "program": "our DFT code", "energy_above_hull_meV_per_atom": 0, "magnetic_order": "none"}, "notes_on_the_results": {"notes": ["The highest energy at which K 3p holds most of the states is −10.87 eV, and the next band begins 5.55 eV above that.", "The remaining notes are on the crystal's structure and ground state.", "Learned potentials relaxed some other structures of this formula and put them higher, and DFT didn't calculate them, so one may still be lower."]}, "run_times": {"this_property": ["Our DFT code, r²SCAN single point with density of states (24 atoms, 80 k-points, 810-point k-mesh for the density of states): 52 s on 16 vCPUs (AMD EPYC)."]}}